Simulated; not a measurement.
{"formula": "ScNi4B4", "space_group": "P4_2/nmc", "property": "electric field gradients and quadrupole couplings", "method": {"name": "r²SCAN", "program": "our DFT code", "known_error": "In our tests on 74 crystals, 83 quadrupole couplings of various elements lay typically 10% from the measured ones, and within 25% four times in five, though small ones can be far off."}, "notes": ["The gradients are for atoms at rest. Vzz is the tensor's principal value of largest size. A coupling is the size of eQVzz/h, for the isotope's tabulated quadrupole moment Q (Stone, IAEA, INDC(NDS)-0833, 2021).", "The gradient at Ni is less sure than the known error says. In our repeats of gradients over 0.3 × 10²¹ V/m² that passed our other checks, our DFT code's and VASP's sizes differed by over a quarter at 17 of 48 sites of Ni and 12 of 44 of Ir, against 4% of all others."], "caution": "Some of these results are doubtful; see the notes after them.", "structure": {"origin_choice": 2, "cell": {"a": 4.958, "c": 6.844}, "sites": [["Sc", "2a", 0.75, 0.25, 0.75], ["Ni", "8g", 0.25, 0.0014, 0.6147], ["B", "8g", 0.25, 0.0761, 0.9102]], "relaxed_in": "r²SCAN", "starting_structure": "a calculated one from the Alexandria database"}, "values": {"sites": {"Sc": {"Vzz_1e21_V_per_m2": -1.69, "asymmetry": 0.0, "isotope": "45Sc", "quadrupole_coupling_size_MHz": 9.01, "highest_NQR_line_MHz": 1.93}, "Ni": {"Vzz_1e21_V_per_m2": 2.64, "asymmetry": 0.18, "isotope": "61Ni", "quadrupole_coupling_size_MHz": 10.3, "highest_NQR_line_MHz": 5.2}, "B": {"Vzz_1e21_V_per_m2": -0.76, "asymmetry": 0.2, "Vzz_axis": "at 24° to its shortest bond (to B)", "isotope": "11B", "quadrupole_coupling_size_MHz": 0.745, "highest_NQR_line_MHz": 0.375}}}, "ground_state": {"method": "r²SCAN", "program": "our DFT code", "energy_above_hull_meV_per_atom": 48, "magnetic_order": "none"}, "notes_on_the_results": {"notes": ["By Löwdin's projections, B's p orbital along the axis of Vzz holds 0.98 electrons, and the two across it 0.92 each on average. These counts move charge from anions to cations, so they compare only between sites with like neighbours, and to about 0.03 electron. In our tests an imbalance of under 0.2 electron followed the gradient poorly.", "At Sc and Ni, a coarser mesh of k-points may change the gradient by up to a quarter, or by 0.04 × 10²¹ V/m² where it is small."]}, "run_times": {"this_property": ["Our DFT code, r²SCAN single point with electric field gradients (18 atoms, 1,134 k-points): 12 s on 16 vCPUs (AMD EPYC).", "Our DFT code, r²SCAN single point with electric field gradients (18 atoms, 490 k-points): 28 s on 4 vCPUs (AMD EPYC).", "Our DFT code, r²SCAN single point (18 atoms, 490 k-points): 39 s on 4 vCPUs (AMD EPYC).", "Together these used 7.7 vCPU-minutes."]}}